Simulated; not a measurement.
{"formula": "HfTi4Mn", "space_group": "C2/m", "property": "orbital make-up of the electronic states", "method": {"name": "r²SCAN, with Löwdin's projections of the states", "program": "our DFT code", "known_error": "In our tests on 61 crystals, our DFT code and VASP agreed within 0.05 eV on a centre and 1 point on a share nine times in ten, but another choice of orbitals often changes a share by 10 to 60% of itself, and typically moves a centre by 0.1 eV, or by 0.3 for an early metal's d and 0.7 for a metal's p."}, "notes": ["Our DFT code projects the states on free atoms' orbitals, made orthogonal by Löwdin's method, and our own script averages over energy, so counts and shares are approximate.", "A shell's centre is the mean energy of the middle 80% of its filled states, over all its element's atoms, and its marks are the means around their 10% and 90% points. Its count includes its share of the bonds, so a formally empty shell has one too.", "Energies are from the Fermi level, and states are counted down to −12 eV, or −17 for Hf 5d and Ti 3d. A shell may have gaps between its marks, so its centre is a mean and needn't be a level. Weight in a distant band can pull a mark far out, and the centre too.", "Densities of states are of both spins, and are converged to about 5%, except beside narrow peaks and in dips. Those at the Fermi level are averaged over about 0.1 eV, so beside a steep edge they take in its tail.", "The rest of the states lies in shells that aren't named, such as most elements' outer s, or in no orbital, as between the atoms. Most metals' empty p shells aren't projected on, so their neighbours' counts and shares take in part of that weight.", "These states are calculated without spin–orbit coupling, which would split Hf 5d."], "structure": {"cell": {"a": 9.591, "b": 4.476, "c": 5.515, "beta": 122.62}, "sites": [["Hf", "2a", 0, 0, 0], ["Ti", "4i", 0.2843, 0, 0.6385], ["Ti", "4i", 0.3579, 0, 0.2037], ["Mn", "2c", 0, 0, 0.5]], "relaxed_in": "r²SCAN", "starting_structure": "a calculated one from the Alexandria database"}, "values": {"filled_shells": {"Hf 5d": {"electrons_per_atom": 3.2, "centre_eV": -1.74, "lower_mark_eV": -3.1, "upper_mark_eV": -0.5}, "Ti 3d": {"electrons_per_atom": 2.9, "centre_eV": -1.44, "lower_mark_eV": -2.8, "upper_mark_eV": -0.4}, "Mn 3d": {"electrons_per_atom": 6.1, "centre_eV": -1.38, "lower_mark_eV": -2.5, "upper_mark_eV": -0.7}}, "states_at_the_fermi_level_per_eV_per_atom": 0.71, "mean_states_per_eV_per_atom_in_ranges_from_the_fermi_level": {"−1.5 to 0 eV": 1.48, "−0.3 to 0 eV": 0.74, "0 to 0.3 eV": 0.76, "0 to 1.5 eV": 1.19}, "shares_at_the_fermi_level_percent": {"Ti 3d": 69, "Hf 5d": 11, "Mn 3d": 7, "the rest": 13}, "states_at_the_fermi_level_per_eV_per_atom_of_its_element": {"Hf 5d": 0.48, "Ti 3d": 0.73, "Mn 3d": 0.28}}, "ground_state": {"method": "r²SCAN", "program": "our DFT code", "energy_above_hull_meV_per_atom": 40, "magnetic_order": "none"}, "notes_on_the_results": {"notes": ["Within 1.5 eV of the Fermi level the density of states, per eV and atom and averaged over about 0.1 eV, is highest (2.80) at −1.20 eV. It stays above half of that from −1.38 to −0.63 eV. Within 1.5 eV of the Fermi level it is lowest (0.70) at −0.05 eV."]}, "run_times": {"this_property": ["Our DFT code, r²SCAN single point with density of states (6 atoms, 10×10×10 k-mesh, 19×19×19 k-mesh for the density of states): 70 s on 16 vCPUs (Intel Xeon)."]}}